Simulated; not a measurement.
{"formula": "Lu2O2Se", "space_group": "P6_3/mmc", "property": "relaxed structure and formation energy", "method": {"name": "r²SCAN", "program": "dft", "known_error": "On oxides and halides in our tests, it missed measured formation enthalpies by 0.07 eV per atom and volumes by 1% on average. Its competing phases and elements may have used any of our builds. Put on one zero, their energies agreed within 0.13 meV per atom in nine of ten, but about one magnetic run in fifty ended in another state."}, "notes": ["A learned potential took the relaxation's first steps, and DFT finished it. No distortion of lower symmetry was looked for, except any that an order of spins or orbitals brings, so the crystal may be unstable against one.", "The hull is built from a list of measured and predicted phases of these elements, in the same method. Most of those were relaxed by a learned potential and then loosely by DFT, which in a few left the potential's cell as it was.", "The formation energy is relative to hcp Lu (ferromagnetic in r²SCAN, unlike the real metal; the moments lower that metal by about 25 meV per Lu atom), O₂ molecules and trigonal Se.", "The gap in r²SCAN is typically 20 to 30% too narrow, by our tests."], "caution": "Some of these results are doubtful; see the notes after them.", "structure": {"cell": {"a": 3.739, "c": 13.391}, "sites": [["Lu", "4f", "1/3", "2/3", 0.1041], ["O", "4f", "1/3", "2/3", 0.5632], ["Se", "2b", 0, 0, 0.25]], "relaxed_in": "r²SCAN", "before_relaxation": {"source": "a calculated one from the Alexandria database", "space_group": "P6_3/mmc", "cell": {"a": 3.745, "c": 13.425}, "sites": [["Lu", "4f", "1/3", "2/3", 0.1035], ["O", "4f", "1/3", "2/3", 0.5632], ["Se", "2b", 0, 0, 0.25]]}}, "values": {"formation_energy_eV_per_atom": -3.354, "energy_above_hull_meV_per_atom": 0, "cohesive_energy_eV_per_atom": 6.73, "band_gap_eV": 2.46, "gap_is_direct": true, "least_direct_gap_eV": 2.46, "density_g_per_cm3": 9.44, "volume_Å3_per_atom": 16.21, "magnetic_order": "none", "dimensions_of_bonding": 3, "is_polar": false, "nearest_neighbours_Å": {"Lu–O": 2.23, "Lu–Se": 2.91}, "neighbours": {"Lu": "4 O (3 at 2.23 and 1 at 2.24 Å) and 3 Se at 2.91 Å", "O": "4 Lu (3 at 2.23 and 1 at 2.24 Å)", "Se": "6 Lu at 2.91 Å"}, "shortest_distances_of_other_pairs_Å": {"Lu–Lu": 3.53}, "lowest_mixture_of_other_formulas": [{"formula": "Lu2O3", "space_group": "Ia-3", "share_of_atoms": 0.5, "formation_energy_eV_per_atom": -3.86, "structure_is_from": "the Materials Project"}, {"formula": "Lu2OSe2", "space_group": "Pnma", "share_of_atoms": 0.5, "formation_energy_eV_per_atom": -2.691, "structure_is_by_analogy": true}], "energy_above_that_mixture_meV_per_atom": -79}, "notes_on_the_results": {"notes": ["Through its 4 O and 3 Se, Lu shares a face with 1 Lu, edges with 9 Lu, and corners with 6 Lu.", "Another structure of this formula, one from the Materials Project in space group P-3m1, lies 4 meV per atom above the crystal, which counts as a tie, and has nearly the same volume.", "The relaxed crystal is itself among the listed phases, one from our own calculations.", "No moments survive from a start with parallel spins.", "The band gap is direct, at Γ."]}, "run_times": {"relaxation_and_ground_state": ["The learned potential PET-MAD, first guess at the structure, which DFT may not use (10 atoms): 15 s on 4 vCPUs (AMD EPYC).", "r²SCAN single point, 2 runs (10 atoms): 19 s (300 k-points) and 22 s (72 k-points, spin-polarised) on 4 vCPUs (Intel Xeon).", "r²SCAN relaxation (10 atoms, 72 k-points, 5 steps): 25 s on 4 vCPUs (Intel Xeon).", "r²SCAN single point with band energies, 2 runs (10 atoms, 72 k-points): 14 s (bands at 3 k-points) and 20 s (bands at 56 k-points) on 4 vCPUs (Intel Xeon).", "Together these used 7.7 vCPU-minutes."]}}